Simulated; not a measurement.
{"formula": "C2H5ClN6PbS", "space_group": "P2_1/c", "property": "Bader charges", "method": {"name": "r²SCAN+rVV10, with Bader's analysis of the density", "program": "our DFT code", "known_error": "In our tests on over 100 crystals, our DFT code's and VASP's mean charges of an element differed by 0.01 e in the median, and by about 0.3 e at most, in perchlorates, where our DFT code's match a calculation with all the electrons."}, "notes": ["Sites are numbered by element in the order of the structure's list, and are given only where an element's atoms differ by 0.05 e or more.", "A Bader charge is not an oxidation state: in a salt it's usually smaller, and in an alloy it also counts how the atoms share the space.", "Our own script averages the atoms' charges, and gives any maximum of the density on a bond between two like atoms of a non-metal or metalloid to those atoms.", "The values leave out spin–orbit coupling.", "The remaining notes are on the crystal's structure and ground state.", "Without spin–orbit coupling, the gap in r²SCAN+rVV10 of a halide of Tl or Pb is typically about 10% too narrow.", "With spin–orbit coupling a gap in r²SCAN+rVV10 is usually too narrow, so it needn't be nearer the real one than the gap without."], "caution": "The crystal's structure or ground state is in some doubt; see the notes after the results.", "structure": {"cell": {"a": 9.494, "b": 11.341, "c": 7.449, "beta": 107.09}, "sites": [["Pb", "4e", 0.1589, 0.1626, 0.4313], ["C", "4e", 0.1203, 0.7404, 0.9232], ["C", "4e", 0.269, 0.6059, 0.8708], ["N", "4e", 0.0695, 0.636, 0.9521], ["N", "4e", 0.1648, 0.5509, 0.9226], ["N", "4e", 0.2483, 0.7238, 0.8734], ["N", "4e", 0.3373, 0.6919, 0.3236], ["N", "4e", 0.3658, 0.0657, 0.2845], ["N", "4e", 0.3848, 0.5551, 0.8309], ["H", "4e", 0.2729, 0.6189, 0.2811], ["H", "4e", 0.3388, 0.0757, 0.1416], ["H", "4e", 0.4192, 0.6683, 0.4421], ["H", "4e", 0.4633, 0.1073, 0.3429], ["H", "4e", 0.445, 0.6041, 0.7643], ["S", "4e", 0.0421, 0.6249, 0.4325], ["Cl", "4e", 0.3521, 0.123, 0.8298]], "relaxed_in": "r²SCAN+rVV10", "starting_structure": "a measured one from the Crystallography Open Database"}, "values": {"mean_charges_e": {"Pb": 1.29, "C": 1.2, "N": -0.83, "H": 0.44, "S": -0.14, "Cl": -0.75}, "charges_of_unlike_sites_e": {"C1": 0.74, "C2": 1.66, "N1": -0.82, "N2": -0.84, "N3": -0.96, "N4": -0.71, "N5": -0.74, "N6": -0.91, "H1": 0.44, "H2": 0.43, "H3": 0.43, "H4": 0.42, "H5": 0.48}, "mean_basin_volumes_Å3": {"Pb": 24.4, "C": 5.8, "N": 12.7, "H": 3.5, "S": 28.3, "Cl": 34.0}}, "ground_state": {"method": "r²SCAN+rVV10", "program": "our DFT code", "energy_above_hull_meV_per_atom": 268, "magnetic_order": "none"}, "notes_on_the_results": {"notes": ["The remaining notes are on the crystal's structure and ground state.", "The ground state's band edges weren't searched for again with spin–orbit coupling, so its gap with that may be too wide."]}, "run_times": {"this_property": ["Our DFT code, r²SCAN+rVV10 single point with Bader charges (64 atoms, 48 k-points): 47 s on 16 vCPUs (Intel Xeon)."]}}